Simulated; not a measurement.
{"formula": "BaAs2O6", "space_group": "P-31m", "property": "Seebeck coefficient against doping and temperature", "of": {"carriers": "electrons"}, "method": {"name": "Boltzmann equation at a constant relaxation time, on HSE06's bands with spin–orbit coupling, as our own script fitted them to its levels and r²SCAN's", "program": "The DFT code and BoltzTraP2 26.3.1", "known_error": "In our only tests with gaps over 1 eV in r²SCAN, on three oxides and TiCoSb, whose gaps reach 2.2 eV, it fell short of all 14 measured coefficients, typically by a third."}, "notes": ["BoltzTraP2 interpolated the bands from 95 k-points that symmetry leaves distinct, and misses further points near the edges by about 2 meV.", "Each mass is that of one parabolic band with as many electrons and the same conductivity or Seebeck coefficient.", "The values without an axis are for grains of all orientations side by side.", "While one sign of carrier conducts, the coefficient depends on how the relaxation time changes with energy, and not on its length. The second set of values has scattering in proportion to the density of states, which in doped crystals missed measurements by more, nearly always falling short, and sometimes had the wrong sign.", "The highest power factor is sought among the dopings of 10¹⁷ to 10²¹ per cm³ that give the coefficient the carriers' own sign, and leave the Fermi level within 0.5 eV of the gap.", "Doping only moves the Fermi level in the static crystal's bands, which is crude at 10²¹ per cm³. Phonon drag and polarons are left out, and whether the crystal can be so doped or so heated isn't calculated.", "The remaining notes are on the crystal's structure and ground state.", "The gap in r²SCAN is typically 20 to 30% too narrow, by our tests."], "caution": "Some of these results are doubtful; see the notes after them.", "structure": {"cell": {"a": 4.898, "c": 5.867}, "sites": [["Ba", "1a", 0, 0, 0], ["As", "2d", "1/3", "2/3", 0.5], ["O", "6k", 0.3873, 0, 0.3221]], "relaxed_in": "r²SCAN", "starting_structure": "a calculated one from the Open Quantum Materials Database"}, "values": {"net_doping_per_cm3": [1e+18, 1e+19, 1e+20, 1e+21], "seebeck_coefficient_microvolt_per_K": {"300 K": [-395, -205, -65, null], "600 K": [-486, -291, -119, null], "900 K": [-540, -344, -162, null]}, "seebeck_coefficient_with_scattering_by_density_of_states_microvolt_per_K": {"300 K": [-344, -161, -39, null], "600 K": [-434, -241, -79, null], "900 K": [-486, -290, -112, null]}, "seebeck_coefficient_by_axis_microvolt_per_K": {"a": {"300 K": [-396, -206, -65, null], "600 K": [-487, -292, -120, null], "900 K": [-542, -345, -163, null]}, "c": {"300 K": [-394, -204, -64, null], "600 K": [-484, -289, -117, null], "900 K": [-537, -340, -157, null]}}, "conductivity_over_relaxation_time_1e18_per_ohm_m_s": {"300 K": [0.06, 0.59, 5.5, null], "600 K": [0.057, 0.57, 5.4, null], "900 K": [0.054, 0.54, 5.1, null]}, "conductivity_over_relaxation_time_by_axis_1e18_per_ohm_m_s": {"a": {"300 K": [0.066, 0.65, 6.1, null], "600 K": [0.063, 0.63, 6.0, null], "900 K": [0.06, 0.6, 5.8, null]}, "c": {"300 K": [0.047, 0.47, 4.3, null], "600 K": [0.045, 0.44, 4.1, null], "900 K": [0.042, 0.42, 3.9, null]}}, "fermi_level_above_the_conduction_band_bottom_eV": {"300 K": [-0.05, 0.02, 0.16, null], "600 K": [-0.16, -0.04, 0.14, null], "900 K": [-0.29, -0.11, 0.12, null]}, "conductivity_mass_in_electron_masses": {"300 K": [0.47, 0.48, 0.51, null], "600 K": [0.5, 0.5, 0.53, null], "900 K": [0.52, 0.52, 0.55, null]}, "seebeck_mass_in_electron_masses": {"300 K": [0.47, 0.47, 0.48, null], "600 K": [0.47, 0.47, 0.48, null], "900 K": [0.48, 0.48, 0.49, null]}, "highest_power_factor_over_relaxation_time_1e10_W_per_m_K2_s": {"300 K": 2.8, "600 K": 7.7, "900 K": 14}, "doping_at_that_power_factor_per_cm3": {"300 K": 3e+19, "600 K": 8e+19, "900 K": 1e+20}, "seebeck_coefficient_at_that_power_factor_microvolt_per_K": {"300 K": -131, "600 K": -136, "900 K": -138}, "gap_of_these_bands_eV": 5.46}, "ground_state": {"method": "r²SCAN", "program": "dft", "energy_above_hull_meV_per_atom": 0, "magnetic_order": "none"}, "notes_on_the_results": {"notes": ["The bands are r²SCAN's, corrected by a fit to HSE06's own levels at 47 k-points. Near the edges the fit misses a point that is left out of it by about 6 meV, on average.", "The bands have a gap of 5.46 eV, against a gap of 4.32 eV in r²SCAN with spin–orbit coupling.", "Within 0.3 eV of their bottom, the conduction bands have minima at Γ (one valley).", "A null Seebeck coefficient at one doping is where the Fermi level would lie over 0.5 eV beyond the gap, which wasn't calculated."]}, "run_times": {"this_property": ["r²SCAN+SOC single point with band energies, 2 runs (9 atoms, 81 k-points): 11 s (bands at 55 k-points) and 14 s (bands at 64 k-points) on 16 vCPUs (Intel Xeon).", "r²SCAN+SOC single point with band energies, 3 runs (9 atoms, 81 k-points): from 11 s (bands at 3 k-points) to 13 s (bands at 13 k-points) on 4 vCPUs (Intel Xeon), summing to 36 s.", "Gaussian-process model of a hybrid's correction to the bands, 3 runs: 2 s each on 4 vCPUs (AMD EPYC), summing to 6 s.", "HSE06+SOC single point with band energies, 2 runs (9 atoms, 48 k-points, light settings): 91 s (bands at 17 k-points) and 1.8 min (bands at 21 k-points) on 16 vCPUs (Intel Xeon).", "BoltzTraP2, band interpolation and Boltzmann transport (9 atoms, 9 bands, 95 irreducible k-points): 11 s on 4 vCPUs (AMD EPYC).", "BoltzTraP2, band interpolation and search for valleys (9 atoms, 9 bands, 95 irreducible k-points): 4 s on 4 vCPUs (AMD EPYC).", "Together these used 64 vCPU-minutes."]}}